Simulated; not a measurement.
{"formula": "TeS2", "space_group": "C2", "property": "Seebeck coefficient against doping and temperature", "of": {"carriers": "electrons"}, "method": {"name": "Boltzmann equation at a constant relaxation time, on r²SCAN's bands with spin–orbit coupling and without rVV10", "program": "The DFT code and BoltzTraP2 26.3.1", "known_error": "In our only tests with gaps over 1 eV in r²SCAN, on three oxides and TiCoSb, whose gaps reach 2.2 eV, it fell short of all 14 measured coefficients, typically by a third."}, "notes": ["BoltzTraP2 interpolated the bands from 670 k-points that symmetry leaves distinct, and misses further points near the edges by about 2 meV.", "Each mass is that of one parabolic band with as many electrons and the same conductivity or Seebeck coefficient.", "The values without an axis are for grains of all orientations side by side. In so low a symmetry the axes are the conductivity's principal ones, which are found anew at each doping and temperature.", "While one sign of carrier conducts, the coefficient depends on how the relaxation time changes with energy, and not on its length. The second set of values has scattering in proportion to the density of states, which in doped crystals missed measurements by more, nearly always falling short, and sometimes had the wrong sign.", "Doping only moves the Fermi level in the static crystal's bands, which is crude at 10²¹ per cm³. Phonon drag and polarons are left out, and whether the crystal can be so doped or so heated isn't calculated.", "The remaining notes are on the crystal's structure and ground state.", "The gap in r²SCAN+rVV10 is typically 20 to 30% too narrow, by our tests."], "caution": "Some of these results are doubtful; see the notes after them.", "structure": {"cell": {"a": 7.885, "b": 4.171, "c": 4.919, "beta": 89.94}, "sites": [["Te", "2a", 0, 0, 0], ["S", "4c", 0.097, 0.6262, 0.6438]], "relaxed_in": "r²SCAN+rVV10", "starting_structure": "a guess, made by putting other elements into another crystal's structure, and relaxing or resizing it with learned potentials"}, "values": {"net_doping_per_cm3": [1e+18, 1e+19, 1e+20, 1e+21], "seebeck_coefficient_microvolt_per_K": {"300 K": [-494, -301, -143, -58], "600 K": [-625, -428, -245, -110], "900 K": [-688, -506, -314, -153]}, "seebeck_coefficient_with_scattering_by_density_of_states_microvolt_per_K": {"300 K": [-411, -221, -80, -23], "600 K": [-528, -332, -156, -43], "900 K": [-587, -402, -214, -68]}, "seebeck_coefficient_by_axis_microvolt_per_K": {"best conducting": {"300 K": [-505, -311, -144, -45], "600 K": [-616, -419, -231, -86], "900 K": [-670, -482, -288, -122]}, "second": {"300 K": [-488, -297, -146, -77], "600 K": [-657, -461, -283, -141], "900 K": [-723, -553, -361, -187]}, "third": {"300 K": [-469, -277, -133, -57], "600 K": [-607, -411, -231, -109], "900 K": [-675, -494, -305, -152]}}, "conductivity_over_relaxation_time_1e18_per_ohm_m_s": {"300 K": [0.031, 0.31, 2.9, 28], "600 K": [0.028, 0.28, 2.8, 27], "900 K": [0.027, 0.27, 2.6, 25]}, "conductivity_over_relaxation_time_by_axis_1e18_per_ohm_m_s": {"best conducting": {"300 K": [0.053, 0.53, 5.2, 42], "600 K": [0.049, 0.49, 4.8, 38], "900 K": [0.043, 0.43, 4.2, 34]}, "second": {"300 K": [0.022, 0.22, 1.9, 29], "600 K": [0.022, 0.22, 2.2, 30], "900 K": [0.026, 0.25, 2.6, 30]}, "third": {"300 K": [0.018, 0.17, 1.4, 11], "600 K": [0.014, 0.14, 1.3, 11], "900 K": [0.012, 0.12, 1.2, 10]}}, "undoped_seebeck_coefficient_microvolt_per_K": {"600 K": 388, "900 K": 245}, "undoped_seebeck_coefficient_with_scattering_by_density_of_states_microvolt_per_K": {"600 K": 159, "900 K": 169}, "undoped_seebeck_coefficient_by_axis_microvolt_per_K": {"best conducting": {"600 K": 774, "900 K": 447}, "second": {"600 K": -2, "900 K": 8}, "third": {"600 K": 301, "900 K": 245}}, "undoped_conductivity_over_relaxation_time_1e18_per_ohm_m_s": {"600 K": 4.6e-05, "900 K": 0.0052}, "undoped_conductivity_over_relaxation_time_by_axis_1e18_per_ohm_m_s": {"best conducting": {"600 K": 6.1e-05, "900 K": 0.0072}, "second": {"600 K": 5.6e-05, "900 K": 0.0061}, "third": {"600 K": 2.1e-05, "900 K": 0.0023}}, "undoped_carriers_of_each_sign_per_cm3": {"600 K": 570000000000000.0, "900 K": 7e+16}, "fermi_level_above_the_conduction_band_bottom_eV": {"300 K": [-0.08, -0.02, 0.07, 0.25], "600 K": [-0.23, -0.11, 0.03, 0.24], "900 K": [-0.4, -0.23, -0.04, 0.2]}, "conductivity_mass_in_electron_masses": {"300 K": [0.9, 0.91, 0.99, 1.0], "600 K": [0.99, 0.99, 1.0, 1.1], "900 K": [1.1, 1.1, 1.1, 1.1]}, "seebeck_mass_in_electron_masses": {"300 K": [1.0, 1.0, 1.2, 2.0], "600 K": [1.4, 1.4, 1.5, 2.0], "900 K": [1.7, 1.7, 1.8, 2.1]}, "highest_power_factor_over_relaxation_time_1e10_W_per_m_K2_s": {"300 K": 9.4, "600 K": 32, "900 K": 58}, "doping_at_that_power_factor_per_cm3": {"300 K": 8e+20, "600 K": 1e+21, "900 K": 1e+21}, "seebeck_coefficient_at_that_power_factor_microvolt_per_K": {"300 K": -64, "600 K": -110, "900 K": -153}, "with_a_coefficient_of_at_least_100_microvolt_per_K": {"highest_power_factor_over_relaxation_time_1e10_W_per_m_K2_s": {"300 K": 7.0}, "doping_at_that_power_factor_per_cm3": {"300 K": 3e+20}, "seebeck_coefficient_at_that_power_factor_microvolt_per_K": {"300 K": -101}}, "gap_of_these_bands_eV": 1.25}, "ground_state": {"method": "r²SCAN+rVV10", "program": "dft", "energy_above_hull_meV_per_atom": 52, "magnetic_order": "none"}, "notes_on_the_results": {"notes": ["The undoped crystal's own electrons and holes change the coefficient by 10 μV/K or more up to 10¹⁸ per cm³ at 900 K, and the second set's often at heavier doping and lower temperature too. Those values hang on the gap, and on giving electrons and holes the same relaxation time. r²SCAN usually makes a gap too narrow. HSE06 gives these bands a gap of 1.77 eV.", "The bands have a gap of 1.25 eV, against a gap of 1.34 eV without spin–orbit coupling.", "Within 0.3 eV of their bottom, the conduction bands have minima at a point near k = (0.12, 0, 0.43) (2 valleys, in one spin–orbit branch) and at a point near k = (1, 0.35, 0.5) (2 valleys, 0.17 eV higher). Here k is in the reciprocal axes of the conventional cell. Valleys with a barrier of under 15 meV between them count as one. Where the coupling parts the spins, a valley that is named for a point may lie beside it.", "The undoped values hang on the gap, and the coefficient above all on the assumption that electrons and holes have the same relaxation time. At 600 and 900 K they hold only for a perfect crystal, since a real one's defects can outnumber so few carriers. At 600 K the coefficient can be tens of μV/K off, since the sums count no state over 18 kT from the Fermi level. At 300 K the gap is too wide for the sums to give them.", "The highest power factor is sought among the dopings of 10¹⁷ to 10²¹ per cm³ that give the coefficient the carriers' own sign, and leave the Fermi level within 0.5 eV of the gap. At 600 and 900 K it is still rising at one of those limits. At 300 K its coefficient is under 100 μV/K in size, so the carriers' own conduction of heat would leave a poor thermoelectric."]}, "run_times": {"this_property": ["r²SCAN single point, 2 runs (3 atoms): 6 s (120 k-points) and 9 s (486 k-points) on 4 vCPUs (AMD EPYC).", "r²SCAN single point with band energies, 3 runs (3 atoms, 120 k-points): from 5 s (bands at 35 k-points) to 10 s (bands at 207 k-points) on 4 vCPUs (AMD EPYC), summing to 21 s.", "r²SCAN+SOC single point with band energies, 3 runs (3 atoms, 120 k-points): from 7 s (bands at 269 k-points) to 13 s (bands at 301 k-points) on 16 vCPUs (AMD EPYC), summing to 29 s.", "BoltzTraP2, band interpolation and Boltzmann transport (3 atoms, 12 bands, 670 irreducible k-points): 20 s on 4 vCPUs (AMD EPYC).", "BoltzTraP2, band interpolation and search for valleys (3 atoms, 12 bands, 670 irreducible k-points): 11 s on 4 vCPUs (AMD EPYC).", "Together these used 12 vCPU-minutes."]}}